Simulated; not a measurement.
{"formula": "Hg2SBrCl", "space_group": "C2/m", "property": "refractive index and optical absorption", "method": {"name": "r²SCAN+rVV10 by independent particles, moved to HSE06's gap, without excitons, local fields, phonons or spin–orbit coupling", "program": "dft", "known_error": "In our tests on 54 crystals with direct gaps over 1.2 eV, it missed the refractive index measured below the gap by 3% on average, while Abbe numbers were about a quarter too high, and absorption near the edge was often only half the measured."}, "notes": ["Local fields would lower the index and the absorption most for light polarised perpendicular to its chains. If p, d or f levels of Hg form a band edge, spin–orbit coupling mixes them, which can shrink the spread between polarisations.", "The onsets share the error of HSE06's gap. In our tests on 150 semiconductors to which it gave 1 to 4 eV, HSE06 missed the measured gap by 0.3 eV on average, and was up to about 1 eV too narrow in ionic ones.", "The remaining notes are on the crystal's structure and ground state.", "The gap in r²SCAN+rVV10 is typically 20 to 30% too narrow, by our tests."], "structure": {"cell": {"a": 12.994, "b": 4.283, "c": 10.886, "beta": 111.67}, "sites": [["Hg", "4i", 0.0719, 0, 0.3776], ["Hg", "4i", 0.3481, 0, 0.1676], ["S", "4i", 0.456, 0, 0.7412], ["Br", "4i", 0.1445, 0, 0.0538], ["Cl", "4i", 0.1677, 0, 0.6264]], "relaxed_in": "r²SCAN+rVV10", "starting_structure": "a calculated one from the Alexandria database"}, "values": {"refractive_index_at_long_wavelengths": 2.24, "electronic_permittivity": 5.02, "refractive_index_at_589_nm": 2.39, "refractive_index_at_589_nm_by_polarisation": {"at 24° from c": 2.19, "at 45° from a": 2.45, "along b": 2.5}, "birefringence_at_long_wavelengths": 0.241, "birefringence_at_589_nm": 0.312, "abbe_number": 9.6, "onset_of_direct_absorption_at_1_per_μm_eV": 2.85, "onset_above_band_gap_eV": 0.28, "onset_of_direct_absorption_at_10_per_μm_eV": 3.35, "direct_absorption_at_589_nm_per_μm": 0, "efficiency_of_an_ideal_solar_cell_0.5_μm_thick_by_direct_absorption_percent": 5.6}, "ground_state": {"method": "r²SCAN+rVV10", "program": "dft", "energy_above_hull_meV_per_atom": 65, "magnetic_order": "none"}, "notes_on_the_results": {"notes": ["Every transition is moved up by 0.71 eV, which makes the least direct gap 2.82 eV, as in HSE06. The band gap in HSE06 is 2.56 eV, and without phonons nothing is absorbed between the two.", "The transition across r²SCAN+rVV10's least direct gap, at Γ, is allowed: its Kane energy 2|p|²/m is 2.83 eV, as a mean over polarisations. That is summed over the 2 transitions within about 0.03 eV of the lowest. Another strong transition lies only 0.12 eV higher, and isn't counted.", "Some polarisation reaches 1 per μm at 2.82 eV, and at 3.27 eV all of them do, a spread of 0.45 eV. The first polarisation lies along b and the last nearly perpendicular to the bc plane, 90° apart.", "Up to 10 eV, the mean ε₂, smoothed by 0.1 eV, has peaks of 4.1 at 3.7 eV, 6.1 at 5.3 eV, 5.2 at 6.0 eV and 5.0 at 8.1 eV.", "Sunlight (AM1.5G) offers 5.5 mA/cm² above the band gap of 2.56 eV, of which a film 500 nm thick on a mirror, with no reflection at its front, absorbs 2.7 by direct transitions. With only the radiative loss of a perfect absorber with that gap, a film's efficiency would be 5.6%."]}, "run_times": {"this_property": ["HSE06 single point with band energies (10 atoms, 36 k-points, bands at 5 k-points): 29 s on 16 vCPUs (Intel Xeon).", "r²SCAN+rVV10 single point with independent-particle optics (10 atoms, 54 k-points, 111 bands, k·p interpolation between the k-points): 2.2 min on 4 vCPUs (Intel Xeon).", "r²SCAN+rVV10 single point with independent-particle optics (10 atoms, 54 k-points, 1 k-point for the optics, 19 empty bands): 57 s on 4 vCPUs (Intel Xeon).", "Together these used 20 vCPU-minutes."]}}